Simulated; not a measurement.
{"formula": "MoIr2Pt", "space_group": "Ama2", "property": "Bader charges", "method": {"name": "r²SCAN, with Bader's analysis of the density", "program": "our DFT code", "known_error": "In our tests on over 100 crystals, our DFT code's and VASP's mean charges of an element differed by 0.01 e in the median, and by about 0.3 e at most, in perchlorates, where our DFT code's match a calculation with all the electrons."}, "notes": ["A Bader charge is not an oxidation state: in a salt it's usually smaller, and in an alloy it also counts how the atoms share the space.", "Our own script averages the atoms' charges, and gives any maximum of the density on a bond between two like atoms of a non-metal or metalloid to those atoms.", "Electrons between the atoms, as in an electride, count as an atom's unless the density has a maximum there.", "The values leave out spin–orbit coupling."], "values": {"mean_charges_e": {"Mo": 1.22, "Ir": -0.37, "Pt": -0.49}, "mean_basin_volumes_Å3": {"Mo": 11.8, "Ir": 15.6, "Pt": 15.7}}, "structure": {"cell": {"a": 4.431, "b": 9.589, "c": 5.517}, "sites": [["Mo", "4b", 0.25, 0.1689, 0], ["Ir", "4b", 0.25, 0.1677, 0.4948], ["Ir", "4b", 0.25, 0.4199, 0.7508], ["Pt", "4b", 0.25, 0.4152, 0.2531]], "relaxed_in": "r²SCAN", "starting_structure": "a calculated one from the Open Quantum Materials Database"}, "ground_state": {"method": "r²SCAN", "program": "our DFT code", "energy_above_hull_meV_per_atom": 76, "magnetic_order": "none"}, "run_times": {"this_property": ["Our DFT code, r²SCAN single point with Bader charges (8 atoms, 768 k-points): 53 s on 4 vCPUs (Intel Xeon)."]}}